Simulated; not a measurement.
{"material": "amorphous B₇₅C₂₅ at 2.487 g/cm³", "family": "covalent amorphous films", "design": {"base": "B", "second": "C", "second_percent": 25, "third": null, "third_percent": 0, "fourth": null, "fourth_percent": 0, "packing": 93}, "nominal_atomic_percent": {"B": 75.0, "C": 25.0}, "method": "One cell of this glass, which learned potentials quenched from the melt and DFT then relaxed. One cell's values scatter about the glass's. Springs hindered gas molecules from forming while it was hot, and where there is Si they also hinder any O from bonding to C or H. The density is an input. So fast a quench leaves far more dangling bonds than a real film has, and the composition may really crystallise or unmix. VASP then calculated the cells in r²SCAN+rVV10 at one k-point, without spin. A cell counts as relaxed if no force is over 0.15 eV/Å. A learned potential proposes how the ions follow a strain or a field, and directions in which it slides are pinned. That can leave one cell's modulus a fifth too high. The moduli are Voigt's averages, an upper bound. Neighbours are counted within 0.4 Å of the sum of their covalent radii but not across four-membered rings, and their means are over the atoms other than hydrogen. The mean bond length averages each kind of bond's median, and leaves out bonds to hydrogen. The formation energy is from the elements' crystals and molecules, whose runs had their own cutoff and k-meshes, with no correction. The electrons' responses are plain r²SCAN's. The spectrum is of independent electrons on a finer mesh, with the empty bands raised by HSE06's shift. The index is at 633 nm, from ε∞ in a finite field, with that spectrum's dispersion. A defect's absorption can pull a cell's index below √ε∞.", "check_against_measurements": {"summary": "Against measurements on deposited films, at their measured densities, this method's mean error, and its root-mean-square error in a change, were: Young's modulus 15% high and 31% (9 cases, and 4 with no value); index 31% high and 76% (10 cases, and 7 with no value); dielectric constant κ 4% low and 23% (13 cases, and 1 with no value). Over amorphous materials of all sorts, they were 1% high and 2% for 50 bond lengths, and 1% high and 13% for 53 coordination numbers. The index did no better than predicting no change. No formation energy or thermal conductivity was compared.", "properties": {"Young's modulus": {"bar": "missed, with an error in a change of 31%, against a bar of 22% and 143% for predicting no change", "least_change_taken_as_resolved": "37%"}, "dielectric constant κ": {"bar": "missed, with an error in a change of 23%, against a bar of 15% and 40% for predicting no change", "least_change_taken_as_resolved": "27%"}, "mean bond length": {"bar": "missed, with an error in a change of 2.7% among films, against a bar of 2% and 22% for predicting no change", "least_change_taken_as_resolved": "4%"}, "mean coordination number": {"bar": "missed, with an error in a change of 13% (15% among films), against a bar of 10% and 69% for predicting no change", "least_change_taken_as_resolved": "17%"}}, "failed": {"refractive index": "an error in a change of 76%, against a bar of 3.5% and 18% for predicting no change"}}, "atoms_in_the_cell": {"B": 76, "C": 25}, "density_g_per_cm3": 2.487, "youngs_modulus_gpa": 379.097, "mean_coordination": 5.149, "mean_bond_length_angstrom": 1.727, "formation_energy_ev_per_atom": 0.288, "pressure_gpa": -2.47, "bulk_modulus_gpa": 219.681, "shear_modulus_gpa": 156.343, "hse06_gap_between_levels_at_gamma_ev": 0.641, "failures": ["It gave no response to a field. The electrons didn't reach self-consistency."], "structure_from_the_learned_potential": {"cubic_cell_side_angstrom": 9.082, "positions_angstrom": {"B": [[2.424, 0.864, 4.639], [0.965, 4.933, 4.207], [4.424, 5.873, 2.152], [0.051, 2.017, 0.42], [2.172, 3.86, 4.897], [2.892, 6.101, 7.197], [1.127, 7.778, 0.745], [7.423, 2.959, 3.401], [6.006, 0.025, 5.063], [6.274, 3.771, 6.065], [0.218, 7.85, 8.313], [0.139, 6.61, 7.177], [4.258, 8.547, 0.208], [5.429, 3.864, 0.766], [4.41, 4.34, 8.467], [8.704, 5.0, 7.575], [3.971, 7.559, 6.897], [2.68, 2.794, 0.929], [7.669, 6.224, 6.64], [7.559, 2.775, 5.246], [5.063, 7.111, 0.989], [1.695, 1.396, 0.934], [4.964, 1.03, 0.665], [3.847, 4.024, 2.905], [7.061, 3.619, 9.048], [1.809, 6.196, 4.993], [6.37, 7.705, 8.074], [3.159, 8.751, 5.79], [7.778, 1.406, 6.388], [5.348, 8.704, 1.663], [4.879, 8.655, 3.666], [2.477, 8.996, 0.357], [2.269, 7.831, 6.979], [8.97, 6.079, 8.98], [7.85, 8.766, 8.457], [3.374, 1.367, 6.184], [5.344, 4.81, 7.061], [7.928, 0.648, 0.927], [6.334, 5.784, 4.419], [1.181, 3.826, 2.892], [8.854, 9.047, 4.621], [5.977, 5.078, 8.71], [7.759, 7.921, 6.907], [6.533, 4.694, 2.924], [3.853, 2.068, 4.586], [5.328, 1.26, 3.929], [4.297, 2.655, 0.211], [5.983, 2.256, 0.21], [4.407, 5.992, 6.267], [0.067, 8.698, 2.107], [7.812, 5.748, 2.129], [0.418, 2.128, 3.145], [8.489, 3.886, 2.204], [0.33, 4.088, 6.381], [1.89, 4.314, 0.184], [6.447, 1.126, 1.601], [1.773, 6.624, 1.8], [2.835, 5.485, 1.192], [1.391, 1.212, 8.19], [5.171, 1.473, 5.666], [4.701, 0.082, 6.484], [2.99, 3.236, 8.293], [3.33, 1.155, 1.518], [2.739, 7.166, 3.752], [3.677, 0.81, 3.233], [4.672, 4.477, 5.378], [6.935, 2.32, 7.785], [0.297, 2.181, 5.613], [7.187, 4.293, 4.637], [0.384, 5.388, 2.65], [8.038, 6.765, 3.775], [1.121, 6.828, 3.404], [8.422, 7.937, 0.751], [8.396, 1.268, 8.136], [7.038, 4.503, 7.478], [5.452, 7.267, 2.647]], "C": [[7.591, 9.035, 5.672], [5.177, 4.403, 2.208], [7.818, 5.825, 5.127], [6.349, 2.249, 6.304], [7.698, 6.498, 0.758], [0.337, 1.173, 1.845], [3.208, 8.589, 4.135], [3.653, 3.645, 4.448], [6.419, 1.862, 2.995], [1.599, 8.613, 8.159], [0.347, 4.563, 9.057], [4.081, 6.384, 3.636], [2.325, 2.27, 7.178], [3.041, 5.098, 8.511], [1.525, 6.608, 6.418], [6.298, 6.564, 0.102], [2.494, 3.978, 1.934], [4.976, 8.416, 7.818], [0.799, 1.207, 4.533], [1.48, 3.147, 6.171], [8.798, 4.731, 5.098], [9.009, 7.953, 3.533], [8.537, 3.55, 0.64], [6.701, 6.398, 3.045], [4.859, 6.019, 4.798]]}}, "structure_relaxed_by_dft": {"cubic_cell_side_angstrom": 9.082, "positions_angstrom": {"B": [[2.377, 0.922, 4.634], [0.97, 4.971, 4.22], [4.466, 5.874, 2.108], [0.087, 2.002, 0.376], [2.175, 3.879, 4.856], [2.91, 6.136, 7.229], [1.115, 7.72, 0.69], [7.439, 2.882, 3.417], [5.939, 9.079, 5.092], [6.274, 3.773, 6.054], [0.224, 7.933, 8.288], [0.117, 6.692, 7.152], [4.286, 8.543, 0.203], [5.472, 3.891, 0.752], [4.429, 4.324, 8.453], [8.715, 5.079, 7.568], [3.926, 7.529, 6.965], [2.739, 2.713, 0.947], [7.61, 6.268, 6.714], [7.495, 2.719, 5.273], [5.11, 7.126, 0.965], [1.666, 1.324, 0.982], [4.877, 1.061, 0.735], [3.87, 3.966, 2.865], [7.092, 3.629, 9.042], [1.845, 6.209, 4.954], [6.421, 7.651, 7.964], [3.093, 8.737, 5.774], [7.725, 1.408, 6.384], [5.417, 8.705, 1.617], [4.816, 8.487, 3.838], [2.573, 8.794, 0.476], [2.282, 7.799, 7.065], [9.047, 6.154, 8.982], [7.829, 8.774, 8.46], [3.339, 1.353, 6.174], [5.368, 4.836, 7.032], [7.907, 0.701, 0.848], [6.337, 5.669, 4.447], [1.214, 3.82, 2.898], [8.833, 9.064, 4.611], [5.99, 5.078, 8.691], [7.786, 7.968, 6.891], [6.538, 4.617, 2.99], [3.824, 2.054, 4.567], [5.303, 1.227, 3.932], [4.346, 2.726, 0.11], [5.994, 2.267, 0.273], [4.468, 6.018, 6.262], [0.007, 8.697, 2.119], [7.846, 5.785, 2.109], [0.254, 2.205, 3.126], [8.644, 3.714, 2.226], [0.384, 4.172, 6.361], [1.923, 4.347, 0.239], [6.417, 1.111, 1.603], [1.904, 6.72, 1.857], [2.885, 5.504, 1.233], [1.296, 1.245, 8.157], [5.127, 1.47, 5.655], [4.702, 0.098, 6.486], [2.976, 3.224, 8.272], [3.224, 0.994, 1.578], [2.708, 7.161, 3.702], [3.605, 0.734, 3.27], [4.717, 4.488, 5.295], [6.927, 2.382, 7.767], [0.291, 2.229, 5.575], [7.312, 4.231, 4.65], [0.357, 5.332, 2.643], [7.933, 6.856, 3.913], [1.045, 6.776, 3.36], [8.42, 7.939, 0.736], [8.386, 1.25, 8.133], [7.062, 4.51, 7.458], [5.473, 7.238, 2.618]], "C": [[7.59, 9.057, 5.653], [5.201, 4.416, 2.226], [7.795, 5.927, 5.21], [6.298, 2.239, 6.314], [7.716, 6.476, 0.737], [0.296, 1.155, 1.884], [3.085, 8.574, 4.195], [3.673, 3.655, 4.415], [6.352, 1.826, 2.998], [1.653, 8.662, 8.25], [0.398, 4.595, 9.055], [4.223, 6.606, 3.624], [2.294, 2.259, 7.159], [3.052, 5.086, 8.486], [1.491, 6.697, 6.351], [6.322, 6.577, 0.065], [2.509, 3.956, 1.918], [5.013, 8.375, 7.751], [0.759, 1.234, 4.529], [1.478, 3.171, 6.138], [8.75, 4.791, 5.06], [8.972, 7.948, 3.547], [8.587, 3.54, 0.624], [6.723, 6.331, 3.045], [4.903, 6.068, 4.818]]}}, "run_times": ["melt and quenches on learned NEPs in LAMMPS, and an anneal on PET-MAD-S 1.6, 6 runs (99 to 101 atoms): 3,976 to 6,648 s each on 4 vCPUs (AMD EPYC, Intel Xeon).", "r²SCAN+rVV10 relaxation in VASP, 6 runs (99 to 101 atoms): 394 to 711 s each on 16 vCPUs (AMD EPYC, Intel Xeon).", "r²SCAN response to a field in VASP, with no result, 3 runs: 1,580 to 2,939 s each on 16 vCPUs (AMD EPYC, Intel Xeon).", "r²SCAN+rVV10 elastic constants in VASP, 6 runs (99 to 101 atoms): 487 to 1,316 s each on 16 vCPUs (AMD EPYC, Intel Xeon).", "HSE06 levels in VASP, 4 runs (99 to 101 atoms): 51 to 86 s each on 16 vCPUs (AMD EPYC).", "r²SCAN optical spectrum in VASP, 4 runs (99 to 101 atoms): 162 to 529 s each on 16 vCPUs (AMD EPYC, Intel Xeon).", "r²SCAN response to a field in VASP (99 atoms): 614 s on 16 vCPUs (AMD EPYC).", "r²SCAN+rVV10 force constants in VASP (99 atoms): 452 s on 16 vCPUs (Intel Xeon)."]}